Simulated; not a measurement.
{"material": "amorphous SiO₂/largely crystalline HfO₂ with an oxide layer of Be, at 3.6×10¹⁴ cations/cm²", "family": "thinner and thicker dipole layers between amorphous silica and largely crystalline hafnia", "design": {"dopant": "Be", "codopant": null, "share": 50, "cations": 4}, "added_cations_1e14_per_cm2": {"Be": 3.63}, "method": "Learned potentials made this structure. NEP89 quenched the two films, and PET-MAD relaxed them, and then, with every mass set to 25 u, melted the middle of the stack at 5000 K, held it at 3200 K for 4.5 ps, cooled it to 1400 K in 9 ps and then to 100 K, and relaxed it. r²SCAN at 500 eV (PAW, Γ point, dipole correction) then relaxed it for up to 12 steps, towards 0.12 eV/Å. Atoms tagged 0 stayed where the potentials put them, and those tagged 2 moved as one body. The undoped stacks' and crystalline oxides' values were calculated beforehand in the DFT code, with the same PAW files. A threshold shift is the vacuum step of a blank, which is the same stack with a layer of HfO₂, less this stack's. The blank's layer has as many cations as this one. What HSE06 adds to the blank is taken from a blank with eight. No cell was tested for whether bonds still join the silica to the hafnia.", "check_against_measurements": "At this dose the method failed its check. With La, Al and Y, mean shifts from the blank were 0.165 V off, where predicting no shift gives 0.166, though the three came out in the measured order. From the stack with no layer, which wasn't the check's zero, they were 0.05 V off. The measured values were interpolated or scaled from other doses, and the other elements and quantities are unchecked at this one. No measured shift was compared for Be.", "limits": "There is no silicon channel, gate metal or fixed charge, and the layer was put at the interface by hand. The potentials have no explicit long-range electrostatics. PET-MAD's energies favour large dipoles more than r²SCAN's do, so it probably exaggerates differences between layers. The slab's free faces can set its gap. The melt's height is fixed by an assumed volume for each oxide, which the added thickness mostly repeats.", "note": "This is one small glass. Its step scatters from glass to glass by 0.6 to 1.2 V, depending on the layer, so only the mean of many is a prediction. A state's shares are as the DFT code divides it among the atoms, and another division would give other shares.", "zero_of_the_shifts": "The blank only adds HfO₂ to HfO₂, which should shift nothing, yet its vacuum step lies 0.21 ± 0.05 V from that of the stack with no layer, for an unknown cause. So the zero of these shifts is unsure by about that much, and those from the blank were mostly more negative than the measured ones.", "threshold_shift_of_all_cells_V": {"mean": 0.007, "standard_error": 0.064, "cells": 128, "mean_from_the_stack_with_no_layer": 0.22}, "r2SCAN": {"vacuum_step_hafnia_less_silica_eV": -2.732, "slab_gap_eV": 3.626, "highest_filled_state_shares": {"Si": 0.03, "O": 0.95, "Hf": 0.0, "Be": 0.02}, "lowest_empty_state_shares": {"Si": 0.0, "O": 0.39, "Hf": 0.6, "Be": 0.0}, "threshold_shift_V": 1.154, "largest_force_left_eV_per_angstrom": 0.105, "dopants": {"Be": {"effective_coordination_number": 3.36, "oxygen_bond_angstrom": 1.595, "share_of_its_oxygens_on_Si": 0.64, "share_of_its_oxygens_on_Hf": 0.36}}, "Si_O_Si_bridges": 38, "oxygens_on_one_Si": 20, "O_O_bonds": 0}, "structure_from_the_learned_potentials": {"cell_angstrom": [10.5, 10.5, 27.0], "elements": "Si O O O O Si O Si O O O O O O O O Si O O O O Si Si O Si Si Si Si O O O O O O O O O Si O O O Si Si O O O Si O Si Si Si Si O O Si O O O O O O O Si Si O O Si Si O Si O O O O O O O Hf O O O O O O Hf Hf Hf Hf Hf Hf Hf O O Hf Hf Hf Hf Hf Hf Hf Hf Hf Hf O O O O O Hf O O O Hf O O Hf O O O O O O O O O O O O O Hf O O Hf O O O O O Hf O O O O O O O Be O Be Be Be O", "tags": "00000110011001011111111110001000100000011011111001110100100101001111111022111212111212111222212111111221221221112122111222122212221122221112211211111111", "positions_angstrom": [[9.438, 1.567, 7.365], [3.667, 6.087, 7.524], [10.252, 8.343, 5.744], [7.912, 2.169, 7.518], [0.241, 3.894, 8.646], [9.156, 8.505, 12.323], [8.578, 0.59, 17.921], [0.986, 3.529, 7.272], [6.335, 0.138, 7.279], [7.11, 4.83, 10.694], [4.056, 6.967, 14.122], [3.45, 8.221, 9.047], [4.907, 9.695, 5.387], [1.213, 2.048, 10.779], [9.073, 8.654, 8.244], [4.411, 4.356, 13.463], [4.123, 3.073, 14.387], [3.789, 1.559, 10.49], [9.973, 4.646, 13.179], [6.139, 5.935, 14.695], [0.414, 5.626, 10.988], [6.36, 6.224, 10.592], [8.948, 1.945, 17.14], [3.631, 3.437, 15.914], [10.066, 4.889, 9.78], [6.342, 1.71, 7.634], [2.511, 9.424, 8.457], [1.383, 8.343, 5.948], [9.838, 7.2, 13.01], [2.467, 2.821, 7.395], [5.47, 8.047, 7.328], [5.261, 2.635, 6.818], [7.466, 3.501, 13.183], [9.355, 0.16, 6.584], [1.267, 4.969, 6.598], [10.402, 2.577, 6.509], [9.43, 6.233, 8.984], [3.481, 10.419, 5.799], [10.253, 1.352, 8.759], [1.916, 10.321, 9.618], [5.223, 6.318, 9.454], [2.72, 5.62, 6.278], [5.391, 0.63, 15.199], [9.41, 3.51, 10.487], [5.984, 2.482, 11.685], [5.587, 6.39, 12.041], [2.355, 0.893, 10.754], [7.583, 8.795, 5.999], [6.082, 9.27, 6.464], [5.404, 1.369, 10.623], [5.086, 5.872, 13.47], [8.872, 7.681, 9.521], [2.229, 6.995, 5.514], [7.604, 8.751, 12.491], [9.071, 9.065, 6.655], [2.196, 9.582, 5.229], [9.341, 1.088, 11.32], [1.453, 8.596, 7.554], [3.56, 4.339, 5.611], [7.384, 7.4, 10.095], [3.37, 10.364, 7.439], [9.642, 8.422, 10.762], [4.518, 7.212, 8.336], [3.714, 2.834, 6.298], [6.604, 0.208, 16.131], [4.995, 10.152, 13.976], [9.089, 0.826, 12.906], [0.277, 5.886, 12.607], [2.406, 0.039, 12.12], [10.164, 2.043, 10.275], [5.995, 1.829, 9.196], [3.457, 1.497, 5.368], [0.274, 9.801, 19.745], [3.779, 2.027, 19.953], [0.441, 3.618, 15.878], [9.681, 1.872, 13.942], [1.347, 0.345, 15.033], [7.278, 0.555, 21.333], [5.661, 3.373, 18.098], [7.273, 9.801, 19.746], [5.53, 2.148, 14.463], [5.828, 5.798, 17.44], [2.063, 3.69, 18.021], [5.525, 6.962, 21.764], [7.418, 4.56, 17.532], [3.777, 0.553, 21.332], [7.254, 9.536, 17.586], [5.27, 7.178, 16.021], [2.94, 10.251, 13.919], [2.026, 8.392, 20.229], [9.026, 3.145, 20.249], [9.024, 4.519, 21.718], [2.027, 1.705, 21.769], [8.964, 3.692, 14.46], [5.526, 8.392, 20.229], [9.176, 7.165, 16.49], [1.811, 2.052, 16.031], [4.033, 4.5, 17.625], [2.226, 7.001, 15.065], [0.293, 4.714, 17.545], [3.503, 9.778, 17.576], [7.275, 5.811, 21.343], [3.775, 5.812, 21.343], [5.396, 8.795, 18.025], [9.025, 6.961, 21.764], [5.524, 9.766, 21.696], [10.199, 8.964, 15.912], [2.024, 4.519, 21.718], [5.527, 3.144, 20.25], [3.643, 8.589, 15.965], [2.92, 2.035, 14.058], [9.082, 8.567, 18.102], [0.275, 5.811, 21.342], [3.49, 6.104, 16.57], [3.774, 4.552, 19.764], [0.277, 0.555, 21.332], [10.386, 1.382, 16.684], [7.456, 0.752, 13.11], [0.646, 6.375, 16.418], [0.275, 4.553, 19.762], [5.525, 4.52, 21.717], [7.276, 4.554, 19.763], [1.858, 8.716, 18.075], [0.276, 2.03, 19.953], [9.029, 9.764, 21.697], [2.025, 6.961, 21.762], [9.829, 9.826, 13.212], [3.776, 7.275, 19.947], [0.275, 7.275, 19.945], [9.026, 8.39, 20.229], [1.627, 5.991, 13.48], [9.189, 3.259, 18.146], [2.028, 3.144, 20.249], [9.027, 1.704, 21.771], [7.275, 7.274, 19.946], [7.278, 2.029, 19.954], [4.03, 0.718, 16.124], [7.915, 2.749, 16.194], [0.24, 10.02, 17.614], [5.529, 1.704, 21.771], [2.027, 9.766, 21.697], [9.038, 5.87, 18.079], [7.271, 7.954, 16.277], [3.771, 9.8, 19.744], [1.66, 8.657, 14.12], [2.015, 0.727, 17.654], [6.717, 9.998, 12.301], [5.819, 10.426, 11.15], [7.005, 3.709, 11.67], [6.631, 2.149, 13.121], [0.404, 9.566, 14.593], [8.501, 5.268, 15.815]]}, "structure_after_r2SCAN": {"cell_angstrom": [10.5, 10.5, 27.0], "elements": "Si O O O O Si O Si O O O O O O O O Si O O O O Si Si O Si Si Si Si O O O O O O O O O Si O O O Si Si O O O Si O Si Si Si Si O O Si O O O O O O O Si Si O O Si Si O Si O O O O O O O Hf O O O O O O Hf Hf Hf Hf Hf Hf Hf O O Hf Hf Hf Hf Hf Hf Hf Hf Hf Hf O O O O O Hf O O O Hf O O Hf O O O O O O O O O O O O O Hf O O Hf O O O O O Hf O O O O O O O Be O Be Be Be O", "tags": "00000110011001011111111110001000100000011011111001110100100101001111111022111212111212111222212111111221221221112122111222122212221122221112211211111111", "positions_angstrom": [[9.438, 1.567, 7.365], [3.667, 6.087, 7.524], [10.252, 8.343, 5.744], [7.912, 2.169, 7.518], [0.241, 3.894, 8.646], [9.153, 8.507, 12.304], [8.644, 0.642, 17.777], [0.986, 3.529, 7.272], [6.335, 0.138, 7.279], [7.164, 4.854, 10.608], [4.101, 7.018, 13.993], [3.45, 8.221, 9.047], [4.907, 9.695, 5.387], [1.211, 2.032, 10.807], [9.073, 8.654, 8.244], [4.4, 4.387, 13.292], [4.135, 3.109, 14.225], [3.789, 1.56, 10.491], [10.066, 4.654, 13.073], [6.102, 5.874, 14.651], [0.464, 5.67, 10.914], [6.4, 6.238, 10.528], [8.968, 1.998, 16.976], [3.656, 3.518, 15.745], [10.076, 4.897, 9.758], [6.342, 1.71, 7.634], [2.511, 9.424, 8.457], [1.383, 8.343, 5.948], [9.849, 7.202, 13.003], [2.467, 2.821, 7.395], [5.47, 8.047, 7.328], [5.261, 2.635, 6.818], [7.536, 3.528, 13.061], [9.355, 0.16, 6.584], [1.267, 4.969, 6.598], [10.402, 2.577, 6.509], [9.43, 6.233, 8.984], [3.481, 10.419, 5.799], [10.253, 1.352, 8.759], [1.907, 10.319, 9.616], [5.232, 6.31, 9.436], [2.72, 5.62, 6.278], [5.479, 0.7, 15.054], [9.435, 3.526, 10.496], [6.01, 2.503, 11.622], [5.675, 6.422, 11.991], [2.36, 0.881, 10.752], [7.583, 8.795, 5.999], [6.082, 9.27, 6.464], [5.404, 1.361, 10.604], [5.105, 5.878, 13.371], [8.885, 7.684, 9.504], [2.229, 6.995, 5.514], [7.608, 8.758, 12.532], [9.071, 9.065, 6.655], [2.196, 9.582, 5.229], [9.309, 1.092, 11.258], [1.453, 8.596, 7.554], [3.56, 4.339, 5.611], [7.388, 7.442, 10.06], [3.37, 10.364, 7.439], [9.646, 8.412, 10.756], [4.518, 7.212, 8.336], [3.714, 2.834, 6.298], [6.697, 0.32, 15.996], [5.118, 10.177, 13.861], [9.103, 0.837, 12.84], [0.324, 5.926, 12.518], [2.454, 0.012, 12.106], [10.177, 2.054, 10.257], [5.989, 1.82, 9.186], [3.457, 1.497, 5.368], [0.299, 9.868, 19.547], [3.803, 2.094, 19.755], [0.477, 3.696, 15.698], [9.739, 1.875, 13.863], [1.417, 0.34, 14.976], [7.302, 0.622, 21.136], [5.683, 3.432, 17.907], [7.298, 9.868, 19.549], [5.561, 2.219, 14.334], [5.842, 5.877, 17.319], [2.079, 3.757, 17.839], [5.55, 7.029, 21.567], [7.429, 4.637, 17.332], [3.801, 0.62, 21.135], [7.299, 9.593, 17.402], [5.29, 7.247, 15.874], [3.021, 10.207, 13.892], [2.05, 8.459, 20.032], [9.051, 3.212, 20.051], [9.049, 4.586, 21.521], [2.052, 1.772, 21.571], [9.03, 3.714, 14.324], [5.551, 8.459, 20.031], [9.192, 7.224, 16.282], [1.834, 2.126, 15.872], [4.06, 4.574, 17.446], [2.248, 7.038, 14.925], [0.304, 4.78, 17.358], [3.528, 9.856, 17.399], [7.3, 5.878, 21.146], [3.8, 5.879, 21.146], [5.425, 8.863, 17.827], [9.05, 7.028, 21.567], [5.549, 9.833, 21.498], [10.184, 9.04, 15.748], [2.048, 4.586, 21.52], [5.552, 3.21, 20.052], [3.658, 8.694, 15.751], [2.947, 2.048, 13.937], [9.114, 8.617, 17.916], [0.3, 5.878, 21.145], [3.505, 6.213, 16.467], [3.798, 4.618, 19.566], [0.301, 0.622, 21.135], [10.423, 1.473, 16.533], [7.479, 0.785, 13.093], [0.659, 6.443, 16.245], [0.299, 4.62, 19.565], [5.55, 4.587, 21.52], [7.301, 4.62, 19.565], [1.886, 8.783, 17.874], [0.301, 2.097, 19.756], [9.053, 9.831, 21.5], [2.049, 7.028, 21.565], [9.857, 9.847, 13.13], [3.801, 7.342, 19.75], [0.299, 7.342, 19.748], [9.051, 8.457, 20.032], [1.698, 6.02, 13.349], [9.21, 3.328, 17.961], [2.052, 3.211, 20.052], [9.051, 1.771, 21.573], [7.3, 7.341, 19.749], [7.302, 2.096, 19.757], [4.112, 0.767, 15.97], [7.928, 2.796, 16.037], [0.274, 10.096, 17.414], [5.553, 1.771, 21.574], [2.052, 9.833, 21.5], [9.044, 5.94, 17.89], [7.288, 8.019, 16.085], [3.796, 9.867, 19.547], [1.66, 8.67, 13.997], [2.064, 0.815, 17.51], [6.681, 10.002, 12.349], [5.83, 10.431, 11.156], [7.059, 3.708, 11.55], [6.68, 2.195, 13.024], [0.438, 9.612, 14.452], [8.537, 5.319, 15.637]]}, "run_times": ["melt and quench of 2 cells with the learned potential PET-MAD, 64 runs (152 atoms): 2,042 to 4,110 s each on 4 vCPUs (AMD EPYC, Intel Xeon).", "r²SCAN relaxation, 128 runs (152 atoms): 95 to 919 s each on 16 vCPUs (AMD EPYC, Intel Xeon).", "HSE06 single point, 4 runs (152 atoms): 384 to 696 s each on 16 vCPUs (AMD EPYC, Intel Xeon)."]}